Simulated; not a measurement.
{"material": "amorphous La₅₇Hf₄₃ oxide", "nominal_atomic_percent": {"Hf": 15.84, "La": 20.99, "O": 63.17}, "how_its_cells_were_made": "The learned potential PET-MAD-S 1.6 cooled 6 melts of about 101 atoms (starting temperature 4400 to 4500 K) at 97 to 98 K/ps, with its pressure corrected to DFT's, to 45% of their starting temperature, and then to 300 K in a few ps. VASP, in r²SCAN+rVV10 without spin, then relaxed each glass's atoms and volume at 0 K. Springs kept the hot anions from pairing. So fast a quench leaves more disorder than a real glass has, and the composition may really crystallise or unmix.", "cells": 6, "density": {"method": "The volume that VASP's r²SCAN+rVV10 gave after the learned potential's quench.", "known_error": "It was 4% from the measured density (root mean square) in 45 oxide glasses and dense films.", "g_per_cm3": 7.53}, "thermal_conductivity": {"method": "Calculated by the harmonic theory of Allen and Feldman, in r²SCAN+rVV10 without spin, by our plane-wave PAW DFT code. That relaxed each cell's atoms again at its volume, to 0.003 eV/Å, and found its force constants by perturbation theory, at 500 eV and Γ. They were interpolated to 4×4×4 wavevectors, with the long-ranged forces of the Born charges. A mode's diffusivity sums its couplings to the others by the heat flux, and we gave that sum's delta function a Gaussian's standard deviation of 0.86 to 0.95 meV, which is four spacings of the lower half of the modes. The modes have Bose–Einstein statistics, and the structure is frozen at every temperature. Anharmonicity, the long free paths of sound waves, any electrons' heat and a film's interfaces are left out.", "known_error": "It usually reads low, and it failed its check on films. For about 55 bulk oxide glasses at room temperature, it gave a median 0.8 of the measured value, and 0.65 to 1.1 for eight in ten. About a quarter of those were measured as diffusivities, which we multiplied by our own heat capacities. For 19 oxide and nitride films the median was 0.8 too, but that range was 0.5 to 1.6, and it predicted the changes between one laboratory's films no better than assuming none. In–Zn and In–Ga–Zn oxides read 0.45 to 0.75, and no oxide of Hf or Zr could be checked. Other temperatures are nearly unchecked, and the cold values can be much lower still, as Si₃N₄'s was at 100 K.", "numerical_tests": "In tests on three to fourteen oxide cells each, other k-points, a higher cutoff or HSE06 moved the value at 300 K by under 2%. Twice the atoms moved Al₂O₃'s by 2%, and SiO₂'s by −1 ± 8%. VASP's force constants, with our own sum, agreed within 3% in two cells.", "cautions": ["Some of these results are doubtful; see the notes after them."], "at_300_k_w_per_m_k": 0.752, "its_standard_error_over_the_cells": 0.01, "by_cell_at_300_k_w_per_m_k": {"1": 0.744, "2": 0.746, "3": 0.78, "4": 0.773, "5": 0.767, "6": 0.704}, "thermal_diffusivity_at_300_k_mm2_per_s": 0.333, "by_temperature_w_per_m_k": {"100 K": 0.414, "150 K": 0.551, "200 K": 0.646, "250 K": 0.709, "300 K": 0.752, "400 K": 0.804, "500 K": 0.831, "600 K": 0.847}, "notes_on_the_results": {"cautions": ["In cell 1, the Bragg reflections are near or over our limit for a glass, so there may be some crystalline order.", "In cells 1 and 5, some interpolated modes away from Γ are imaginary, and are left out.", "In cell 1, halving or doubling the Gaussian changes the value at 100 K by 17%."]}}, "minimum_thermal_conductivity": {"method": "Cahill and Pohl's formula, for comparison, with the speeds of sound from Voigt's averages of VASP's r²SCAN+rVV10 elastic constants. For those a learned potential proposed how the ions follow a strain.", "known_error": "For about 75 oxides and nitrides, the value at 300 K was a median 1.0 times the measured one, and 0.7 to 1.6 for eight in ten. Such cells' Young's moduli average about a fifth under the measured ones, so the speeds are probably a tenth low.", "longitudinal_and_transverse_speeds_km_per_s": [4.47, 2.23], "at_300_k_w_per_m_k": 0.76, "at_high_temperature_w_per_m_k": 0.82}, "thermodynamics": {"method": "Our harmonic sums over the same r²SCAN+rVV10 modes of our DFT code, at constant volume.", "known_error": "They weren't checked against measurements. They leave out anharmonicity, expansion, the glass transition and the configurational entropy.", "heat_capacity_j_per_g_k": {"100 K": 0.144, "150 K": 0.205, "200 K": 0.249, "250 K": 0.279, "300 K": 0.3, "400 K": 0.326, "500 K": 0.34, "600 K": 0.348}, "vibrational_entropy_at_300_k_j_per_k_and_mole_of_atoms": 23.9, "zero_point_energy_mev_per_atom": 56.7}, "vibrations": {"method": "Our sums over the same harmonic r²SCAN+rVV10 modes and Allen–Feldman diffusivities of our DFT code, with the cells pooled. A participation ratio is 1 where all atoms share a mode's energy equally.", "known_error": "They weren't checked against measurements. In four cells of various glasses, VASP's wavenumbers agreed within about 5 cm⁻¹ (root mean square). So small a cell describes the lowest band poorly, and overstates a localised mode's participation ratio.", "columns": ["per cent of the modes", "their mean diffusivity in mm²/s", "per cent of the conductivity at 300 K", "their mean participation ratio at Γ", "per cent of the infrared intensity at Γ, by the Born charges of every cell"], "by_wavenumber_per_cm": {"0 to 50": [2.8, 0.745, 7.8, 0.2, 0.2], "50 to 100": [11.0, 0.45, 18.1, 0.26, 1.6], "100 to 150": [12.2, 0.383, 16.7, 0.29, 3.2], "150 to 200": [10.6, 0.298, 11.0, 0.35, 6.6], "200 to 250": [8.7, 0.228, 6.7, 0.36, 9.9], "250 to 300": [8.4, 0.282, 7.6, 0.35, 22.4], "300 to 350": [8.2, 0.318, 8.0, 0.34, 21.3], "350 to 400": [7.4, 0.307, 6.5, 0.34, 10.8], "400 to 450": [6.7, 0.297, 5.2, 0.31, 7.2], "450 to 500": [6.4, 0.284, 4.5, 0.3, 5.6], "500 to 550": [5.5, 0.289, 3.5, 0.28, 4.3], "550 to 600": [4.3, 0.265, 2.3, 0.25, 3.3], "600 to 650": [2.6, 0.29, 1.4, 0.21, 1.9], "650 to 700": [2.8, 0.114, 0.5, 0.17, 0.8], "700 to 750": [1.9, 0.068, 0.2, 0.09, 0.7], "750 to 800": [0.4, 0.013, 0.0, 0.04, 0.1], "800 to 850": [0.1, 0.009, 0.0, 0.02, 0.0]}}, "dielectric_response": {"method": "Perturbation theory in r²SCAN+rVV10 by our DFT code, on a shifted 2×2×2 mesh, with the ions' part from the harmonic modes at Γ. One soft mode can dominate that part in a cell, so these are medians over every cell.", "known_error": "These weren't themselves checked against measurements. In 356 oxide cells both constants were a median 2% above those of a method in VASP, whose static constant erred by about 25% against measured oxides. That one was 1.6 to 1.8 times too high for five of nine films with much La or Zr, and only 0.4 to 0.6 of the four highest measured constants, those of Nb₂O₅, SrTa₂O₆, LaLuO₃ and a bismuth borate.", "electronic_dielectric_constant": 4.29, "static_dielectric_constant": 24.7, "mean_born_charges_e": {"Hf": 4.8, "La": 4.17, "O": -2.59}}, "run_times": ["r²SCAN+rVV10 relaxation, perturbation theory with a field and Allen–Feldman sums in our DFT code, 6 runs (98 to 103 atoms): 575 to 1,219 s each on 16 vCPUs (AMD EPYC)."]}